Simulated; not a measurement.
{"material": "amorphous Fe₆₆Co₁₉P₁₅", "nominal_atomic_percent": {"Co": 19.0, "Fe": 66.0, "P": 15.0}, "how_its_cells_were_made": "The learned potential PET-OMat-S 1.0 cooled 4 melts of about 100 atoms (starting temperature 1600 to 1700 K) at 18 K/ps, with its pressure corrected to DFT's, to 45% of their starting temperature, and then to 300 K in a few ps. VASP, in r²SCAN at one k-point, with collinear spin from a ferromagnetic start, then relaxed each glass's atoms and volume at 0 K. So fast a quench leaves more disorder than a real glass has, and the composition may really crystallise or unmix.", "cell": "Number 1 of 4. One cell's values scatter about the glass's.", "atoms_in_the_cell": {"Co": 19, "Fe": 66, "P": 15}, "structure": {"method": "A learned potential's quench, relaxed in r²SCAN by VASP.", "cubic_cell_side_angstrom": 10.561, "positions_angstrom": {"Co": [[10.03, 7.2, 7.56], [3.65, 7.91, 8.86], [0.85, 0.91, 9.36], [4.29, 2.76, 1.51], [4.88, 6.13, 0.44], [7.72, 6.24, 8.12], [8.98, 1.43, 6.5], [3.14, 0.94, 0.22], [7.42, 0.08, 1.8], [1.27, 9.24, 7.98], [5.23, 4.67, 2.83], [7.76, 3.59, 7.34], [5.62, 9.72, 8.39], [3.36, 10.43, 8.51], [7.65, 8.55, 3.41], [3.16, 5.41, 9.01], [1.89, 2.91, 0.8], [1.01, 8.1, 3.33], [9.87, 4.89, 8.55]], "Fe": [[9.66, 9.44, 6.45], [9.41, 6.94, 2.51], [2.02, 0.53, 6.6], [9.09, 0.32, 10.43], [4.64, 2.23, 3.78], [3.49, 6.73, 2.73], [7.29, 0.91, 8.37], [0.7, 7.6, 1.04], [4.45, 9.4, 0.03], [5.37, 4.33, 7.31], [2.41, 6.4, 4.96], [6.83, 1.73, 5.72], [2.94, 3.6, 7.23], [2.55, 1.41, 2.58], [8.79, 0.41, 4.17], [3.89, 6.16, 6.9], [1.98, 9.37, 10.27], [1.14, 6.71, 9.39], [2.4, 2.25, 4.88], [1.19, 5.27, 7.12], [9.3, 4.94, 6.17], [4.1, 3.44, 9.79], [1.28, 8.82, 5.61], [6.09, 4.0, 0.69], [0.96, 4.19, 5.01], [5.92, 8.7, 1.74], [7.35, 6.26, 1.27], [7.71, 5.75, 3.93], [5.39, 8.55, 4.57], [10.26, 8.94, 9.71], [8.12, 8.79, 8.42], [10.1, 2.77, 0.44], [4.8, 1.76, 8.09], [0.94, 0.05, 3.89], [5.3, 6.23, 5.02], [0.64, 2.79, 7.19], [2.48, 5.23, 0.74], [7.7, 2.18, 0.31], [7.29, 9.85, 6.16], [9.9, 9.61, 2.17], [4.79, 0.36, 2.06], [10.46, 5.14, 0.77], [3.77, 4.41, 5.05], [0.42, 2.95, 2.84], [8.74, 2.98, 4.47], [8.36, 4.03, 2.08], [8.16, 4.52, 10.08], [3.56, 0.06, 4.35], [0.75, 0.65, 1.17], [5.49, 1.29, 10.46], [5.02, 0.08, 6.25], [3.6, 8.81, 6.53], [9.3, 2.46, 8.77], [2.8, 3.96, 2.93], [10.48, 6.74, 5.17], [6.4, 3.83, 4.77], [1.18, 5.73, 2.9], [6.3, 0.07, 3.95], [6.46, 7.65, 9.85], [8.13, 7.49, 5.82], [1.28, 3.91, 9.35], [2.67, 9.42, 2.03], [9.13, 6.77, 9.98], [6.76, 2.26, 2.75], [8.35, 8.54, 0.76], [5.87, 7.83, 7.03]], "P": [[6.83, 9.96, 10.28], [4.57, 2.47, 5.99], [5.91, 6.82, 2.94], [9.1, 1.54, 2.1], [7.04, 5.49, 6.19], [3.03, 7.49, 0.5], [0.14, 1.81, 5.15], [6.47, 3.08, 9.09], [1.96, 7.32, 7.23], [9.68, 8.78, 4.32], [5.28, 6.11, 8.74], [9.72, 0.21, 8.2], [9.79, 4.94, 3.71], [3.03, 8.49, 4.13], [2.58, 1.99, 8.74]]}}, "density": {"method": "The volume that VASP's r²SCAN gave after the learned potential's quench.", "known_error": "Against 31 measured amorphous metals it was 3% high on average, and its root-mean-square error in a change was 9%.", "g_per_cm3": 7.43}}